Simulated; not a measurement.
{"formula": "Cs2TcF6", "space_group": "P-3m1", "property": "orbital make-up of the electronic states", "method": {"name": "r²SCAN, with Löwdin's projections of the states", "program": "our DFT code", "known_error": "In our tests on 61 crystals, our DFT code and VASP agreed within 0.05 eV on a centre and 1 point on a share nine times in ten, but another choice of orbitals often changes a share by 10 to 60% of itself, and typically moves a centre by 0.1 eV, or by 0.3 for an early metal's d and 0.7 for a metal's p."}, "notes": ["Our DFT code projects the states on free atoms' orbitals, made orthogonal by Löwdin's method, and our own script averages over energy, so counts and shares are approximate.", "A shell's centre is the mean energy of the middle 80% of its filled states, over all its element's atoms, and its marks are the means around their 10% and 90% points. Its count includes its share of the bonds, so a formally empty shell has one too.", "What a shell has below the lowest energy that is counted, as in the 2s bands of N, O and F, is left out, so its count can be short.", "Energies are from the valence-band top, and states are counted down to −12 eV, or −17 for Cs 5p. A shell may have gaps between its marks, so its centre is a mean and needn't be a level. Weight in a distant band can pull a mark far out, and the centre too.", "The shares of the highest filled and the lowest empty state are means over any states that are degenerate with them. Those within 0.3 eV can differ, since a flatter band nearby can outweigh that state.", "The rest of the states lies in shells that aren't named, such as most elements' outer s, or in no orbital, as between the atoms. Most metals' empty p shells aren't projected on, so their neighbours' counts and shares take in part of that weight.", "The empty d shell of Cs isn't projected on, so the other atoms' shares take in part of that weight.", "These states are calculated without spin–orbit coupling, which would split Cs 5p.", "The remaining notes are on the crystal's structure and ground state.", "r²SCAN can choose the wrong magnetic order, or give one to a crystal that really has none."], "caution": "The crystal's structure or ground state is in some doubt; see the notes after the results.", "values": {"filled_shells": {"Cs 5p": {"electrons_per_atom": 6.0, "centre_eV": -6.54, "lower_mark_eV": -7.0, "upper_mark_eV": -4.9}, "Tc 4d": {"electrons_per_atom": 4.5, "centre_eV": -3.14, "lower_mark_eV": -6.2, "upper_mark_eV": 0.0}, "F 2p": {"electrons_per_atom": 5.6, "centre_eV": -3.85, "lower_mark_eV": -5.8, "upper_mark_eV": -2.8}}, "shares_within_0.3_eV_of_the_valence_band_top_percent": {"Tc 4d": 64, "F 2p": 34, "the rest": 2}, "shares_within_0.3_eV_of_the_conduction_band_bottom_percent": {"Tc 4d": 81, "F 2p": 17, "the rest": 1}, "shares_of_the_highest_filled_state_percent": {"Tc 4d": 63, "F 2p": 36, "the rest": 2}, "shares_of_the_lowest_empty_state_percent": {"Tc 4d": 81, "F 2p": 17, "the rest": 2}}, "structure": {"cell": {"a": 6.264, "c": 4.984}, "sites": [["Cs", "2d", "1/3", "2/3", 0.2972], ["Tc", "1a", 0, 0, 0], ["F", "6i", 0.1496, 0.8504, 0.7842]], "relaxed_in": "r²SCAN", "starting_structure": "a measured one from the Crystallography Open Database"}, "ground_state": {"method": "r²SCAN", "program": "our DFT code", "energy_above_hull_meV_per_atom": 0, "magnetic_order": "antiferromagnetic"}, "notes_on_the_results": {"notes": ["The highest energy at which Cs 5p holds most of the states is −6.19 eV, and the next band begins 0.15 eV above that.", "The remaining notes are on the crystal's structure and ground state.", "An estimate puts this formula's other structure higher. It rests on a stored DFT result in our DFT code's r²SCAN.", "Without a U, the gap in r²SCAN of a compound with moments on an open d shell can be several times too narrow."]}, "run_times": {"this_property": ["Our DFT code, r²SCAN single point with density of states (18 atoms, 5×5×5 k-mesh, 11×11×11 k-mesh for the density of states, spin-polarised): 69 s on 16 vCPUs (AMD EPYC)."]}}